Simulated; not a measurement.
{"formula": "Mg3Hg2Se5", "space_group": "I-4m2", "property": "Seebeck coefficient against doping and temperature", "of": {"carriers": "holes"}, "method": {"name": "Boltzmann equation at a constant relaxation time, on HSE06's bands with spin–orbit coupling, as our own script fitted them to its levels and r²SCAN's", "program": "The DFT code and BoltzTraP2 26.3.1", "known_error": "In our tests on 16 doped crystals with gaps under 1 eV in r²SCAN, it missed 66 measured coefficients by 20 μV/K in the median, and nine in ten by under 70. Our checks add no k-points between the lines that a note describes, so a value can occasionally be off by several times what they show, above all where many bands cross near an edge, as in a supercell."}, "notes": ["Each mass is that of one parabolic band with as many holes and the same conductivity or Seebeck coefficient.", "While one sign of carrier conducts, the coefficient depends on how the relaxation time changes with energy, and not on its length. The second set of values has scattering in proportion to the density of states, which in doped crystals missed measurements by more, nearly always falling short, and sometimes had the wrong sign.", "The highest power factor is sought among the dopings of 10¹⁷ to 10²¹ per cm³ that give the coefficient the carriers' own sign, and leave the Fermi level within 0.5 eV of the gap.", "Doping only moves the Fermi level in the static crystal's bands, which is crude at 10²¹ per cm³. Phonon drag and polarons are left out, and whether the crystal can be so doped or so heated isn't calculated.", "The remaining notes are on the crystal's structure and ground state.", "Without spin–orbit coupling, a narrow gap in r²SCAN+rVV10 of a compound of Sb, Te, Hg or Tl can be too wide as well as too narrow."], "caution": "Some of these results are doubtful; see the notes after them.", "structure": {"cell": {"a": 4.264, "c": 29.909}, "sites": [["Mg", "2a", 0, 0, 0], ["Mg", "4e", 0, 0, 0.4035], ["Hg", "4e", 0, 0, 0.1972], ["Se", "2c", 0, 0.5, 0.25], ["Se", "4f", 0, 0.5, 0.0483], ["Se", "4f", 0, 0.5, 0.6441]], "relaxed_in": "r²SCAN+rVV10", "starting_structure": "a calculated one, made by putting other elements into a structure from the Materials Project or the Crystallography Open Database and relaxing it with the learned potential PET-OMat"}, "values": {"net_doping_per_cm3": [1e+18, 1e+19, 1e+20, 1e+21], "seebeck_coefficient_microvolt_per_K": {"300 K": [517, 323, 159, 44], "600 K": [630, 433, 243, 78], "900 K": [681, 484, 289, 107]}, "seebeck_coefficient_with_scattering_by_density_of_states_microvolt_per_K": {"300 K": [432, 242, 101, 38], "600 K": [562, 366, 188, 61], "900 K": [616, 431, 242, 79]}, "seebeck_coefficient_by_axis_microvolt_per_K": {"a": {"300 K": [518, 324, 159, 43], "600 K": [630, 432, 243, 77], "900 K": [681, 483, 288, 106]}, "c": {"300 K": [450, 261, 142, 81], "600 K": [633, 438, 266, 126], "900 K": [714, 527, 337, 160]}}, "conductivity_over_relaxation_time_1e18_per_ohm_m_s": {"300 K": [0.029, 0.28, 2.5, 25], "600 K": [0.026, 0.25, 2.5, 24], "900 K": [0.024, 0.24, 2.4, 23]}, "conductivity_over_relaxation_time_by_axis_1e18_per_ohm_m_s": {"a": {"300 K": [0.043, 0.42, 3.8, 36], "600 K": [0.038, 0.38, 3.7, 35], "900 K": [0.036, 0.36, 3.6, 33]}, "c": {"300 K": [0.0015, 0.013, 0.08, 1.1], "600 K": [0.00096, 0.0095, 0.09, 1.2], "900 K": [0.001, 0.01, 0.1, 1.4]}}, "undoped_seebeck_coefficient_microvolt_per_K": {"900 K": -528}, "undoped_seebeck_coefficient_with_scattering_by_density_of_states_microvolt_per_K": {"900 K": -748}, "undoped_seebeck_coefficient_by_axis_microvolt_per_K": {"a": {"900 K": -453}, "c": {"900 K": -792}}, "undoped_conductivity_over_relaxation_time_1e18_per_ohm_m_s": {"900 K": 0.0012}, "undoped_conductivity_over_relaxation_time_by_axis_1e18_per_ohm_m_s": {"a": {"900 K": 0.0014}, "c": {"900 K": 0.00079}}, "undoped_carriers_of_each_sign_per_cm3": {"900 K": 7600000000000000.0}, "fermi_level_below_the_valence_band_top_eV": {"300 K": [-0.09, -0.03, 0.05, 0.24], "600 K": [-0.24, -0.12, 0.01, 0.24], "900 K": [-0.41, -0.24, -0.05, 0.22]}, "conductivity_mass_in_electron_masses": {"300 K": [0.97, 0.99, 1.1, 1.1], "600 K": [1.1, 1.1, 1.1, 1.2], "900 K": [1.2, 1.2, 1.2, 1.2]}, "seebeck_mass_in_electron_masses": {"300 K": [1.2, 1.2, 1.4, 1.5], "600 K": [1.4, 1.4, 1.5, 1.4], "900 K": [1.4, 1.4, 1.4, 1.3]}, "highest_power_factor_over_relaxation_time_1e10_W_per_m_K2_s": {"300 K": 7.3, "600 K": 19, "900 K": 30}, "doping_at_that_power_factor_per_cm3": {"300 K": 3e+20, "600 K": 4e+20, "900 K": 5e+20}, "seebeck_coefficient_at_that_power_factor_microvolt_per_K": {"300 K": 104, "600 K": 143, "900 K": 159}, "gap_of_these_bands_eV": 1.35}, "ground_state": {"method": "r²SCAN+rVV10", "program": "dft", "energy_above_hull_meV_per_atom": 32, "magnetic_order": "none"}, "notes_on_the_results": {"notes": ["The bands are r²SCAN's, corrected by a fit to HSE06's own levels at 36 k-points. Near the edges the fit misses a point that is left out of it by about 3 meV, on average.", "The bands have a gap of 1.35 eV, against a gap of 0.94 eV in r²SCAN with spin–orbit coupling.", "The sums count the calculated bands' states within 1.2 eV of the band edges, with BoltzTraP2's limit on the Fermi function's argument (fd._FD_XMAX) set to 60. For the second set, our script finds the mean squared velocity at each energy in bins of 0.005 meV, on up to eight randomly shifted k-meshes.", "BoltzTraP2 interpolated the bands from 334 k-points that symmetry leaves distinct, and misses further points near the edges by about 1 meV. The crystal's lattice planes lie up to 15.0 Å apart, so each k-point near a band edge was put on a line of 16 across the zone, at right angles to those planes. As a check, the sums were repeated with lines of half as many, and with a Fourier series that is smoother from one line to the next, each time with other random shifts. That changes the given tables of Seebeck coefficients and conductivities by 2% or less, with a coefficient's size taken as at least 86 μV/K and at most 500.", "At 900 K and light doping, the undoped crystal's own electrons and holes shrink the second set's values. Those values then hang on the gap.", "The undoped values hang on the gap, and the coefficient above all on the assumption that electrons and holes have the same relaxation time. At 900 K they hold only for a perfect crystal, since a real one's defects can outnumber so few carriers. At 300 and 600 K so few carriers cross the gap that they aren't given.", "The values without an axis are for grains of all orientations side by side. It can conduct under 5% as well along c as it does at best, so the coefficient there is of little use, and a few carriers of the other sign can set it."]}, "run_times": {"this_property": ["r²SCAN single point, 2 runs (10 atoms): 10 s (49 k-points) and 17 s (144 k-points) on 4 vCPUs (AMD EPYC).", "r²SCAN single point with band energies, 4 runs (10 atoms, 49 k-points): from 10 s (bands at 3 k-points) to 15 s (bands at 33 k-points) on 4 vCPUs (AMD EPYC), summing to 49 s.", "r²SCAN+SOC single point with band energies, 8 runs (10 atoms, 49 k-points): from 16 s (bands at 7 k-points) to 55 s (bands at 74 k-points) on 16 vCPUs, summing to 5.1 min.", "Gaussian-process model of a hybrid's correction to the bands, 3 runs: 2 s each on 4 vCPUs (AMD EPYC), summing to 6 s.", "HSE06+SOC single point with band energies, 4 runs (10 atoms, 25 k-points, light settings): from 1.7 min (bands at 6 k-points) to 2.4 min (bands at 9 k-points) on 32 vCPUs (AMD EPYC), summing to 7.8 min.", "BoltzTraP2, band interpolation and Boltzmann transport, 3 runs (10 atoms, 12 bands): from 14 s to 19 s (both of those: 334 irreducible k-points) on 4 vCPUs (AMD EPYC), summing to 48 s.", "Together these used 5.7 vCPU-hours."]}}